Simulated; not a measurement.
{"material": "amorphous C₃₂Si₂₉N₂₆H₁₃ at 2.337 g/cm³", "nominal_atomic_percent": {"C": 32.0, "H": 13.0, "N": 26.0, "Si": 29.0}, "how_its_cells_were_made": "Learned potentials (NEPs) cooled 6 melts of about 108 atoms (starting temperature 3900 to 4000 K) at 8.5 to 140 K/ps, at the stated density. Of several coolings of each, the amorphous one of lowest energy was annealed by the learned potential PET-MAD. The amorphous ones were 6 from NEP89. VASP, in r²SCAN+rVV10 without spin, then relaxed each glass's atoms at 0 K. Springs hindered gas molecules from forming while it was hot. The density is an input. So fast a quench leaves far more dangling bonds than a real film has, and the composition may really crystallise or unmix.", "cell": "Number 4 of 6. One cell's values scatter about the glass's.", "atoms_in_the_cell": {"C": 34, "H": 14, "N": 28, "Si": 31}, "structure": {"method": "A learned potential's quench, last relaxed in r²SCAN+rVV10 by our DFT code.", "cubic_cell_side_angstrom": 10.619, "positions_angstrom": {"C": [[7.78, 2.82, 6.8], [9.72, 1.37, 4.59], [8.03, 5.98, 4.15], [2.81, 0.42, 3.64], [7.84, 5.11, 1.03], [7.63, 7.84, 9.36], [5.59, 2.66, 10.07], [1.4, 5.69, 3.08], [7.0, 0.23, 8.53], [6.44, 8.25, 5.31], [8.19, 2.5, 8.08], [7.88, 1.89, 2.99], [2.22, 8.63, 8.28], [4.0, 9.41, 0.86], [8.54, 6.16, 5.52], [8.76, 5.2, 6.46], [7.97, 4.23, 2.27], [0.4, 6.84, 0.01], [8.07, 1.21, 8.67], [7.49, 2.89, 2.11], [8.43, 3.59, 4.6], [0.12, 5.79, 3.28], [9.22, 1.06, 9.48], [6.71, 2.0, 6.16], [4.92, 5.72, 7.45], [8.73, 2.25, 4.1], [8.37, 3.86, 6.02], [8.16, 4.59, 3.62], [0.68, 8.15, 10.32], [10.22, 1.5, 10.04], [10.42, 0.48, 3.66], [5.06, 3.71, 9.6], [1.79, 8.82, 9.57], [8.58, 6.86, 9.34]], "H": [[0.67, 3.92, 1.24], [9.88, 0.4, 2.71], [6.47, 2.38, 5.18], [10.13, 1.51, 5.58], [6.97, 0.95, 6.11], [4.33, 2.68, 7.8], [5.5, 6.64, 7.36], [10.48, 5.11, 4.11], [5.62, 4.93, 7.14], [8.03, 10.14, 4.23], [8.96, 3.14, 8.51], [5.8, 2.05, 6.75], [7.86, 4.42, 0.18], [10.6, 8.9, 0.08]], "N": [[0.3, 5.03, 8.43], [7.42, 8.54, 6.44], [2.57, 4.27, 6.28], [6.14, 7.1, 2.4], [4.01, 9.79, 6.21], [3.91, 3.03, 4.07], [2.65, 5.78, 3.16], [1.63, 8.51, 3.18], [5.18, 8.67, 8.6], [2.5, 7.02, 5.76], [5.12, 4.44, 1.92], [4.99, 1.51, 1.89], [1.85, 2.66, 8.61], [3.79, 0.38, 8.83], [8.85, 7.74, 1.75], [6.85, 8.15, 10.57], [2.66, 5.27, 9.04], [4.91, 6.38, 10.49], [9.7, 8.33, 4.4], [6.77, 9.93, 1.93], [4.08, 8.49, 3.78], [1.26, 9.52, 5.72], [1.08, 3.88, 0.31], [4.79, 5.68, 4.59], [5.53, 0.31, 4.19], [2.15, 1.08, 0.39], [10.31, 7.55, 7.04], [2.65, 1.5, 6.26]], "Si": [[7.21, 8.3, 1.63], [3.09, 9.43, 2.67], [3.68, 5.7, 6.05], [1.34, 8.05, 6.73], [2.47, 2.86, 5.18], [4.23, 4.59, 3.39], [5.57, 0.77, 9.49], [3.86, 9.46, 7.85], [6.91, 9.04, 8.08], [8.99, 7.88, 5.94], [9.67, 6.1, 7.9], [5.97, 5.83, 1.23], [1.37, 1.69, 3.22], [5.11, 9.37, 4.92], [1.24, 2.26, 10.25], [4.36, 1.39, 3.51], [2.74, 7.47, 4.11], [2.77, 10.33, 10.37], [5.11, 8.11, 10.27], [3.13, 1.8, 7.89], [2.63, 10.58, 5.49], [9.32, 7.09, 3.27], [4.34, 5.38, 9.19], [9.11, 6.53, 0.48], [1.79, 4.26, 7.88], [0.44, 9.38, 4.19], [7.08, 0.22, 3.37], [5.8, 2.9, 1.36], [5.41, 0.0, 1.07], [6.25, 6.81, 4.19], [1.18, 5.31, 9.96]]}}, "density": {"method": "It's an input.", "g_per_cm3": 2.34}, "pressure": {"method": "The static pressure at that density, in r²SCAN+rVV10 by our DFT code.", "known_error": "It was within 1.5 GPa of VASP's in 19 films. It depends on the quench, and isn't a prediction of a deposited film's stress.", "gpa": -4.7}, "thermal_conductivity": {"method": "Calculated by the harmonic theory of Allen and Feldman, in r²SCAN+rVV10 without spin, by our plane-wave PAW DFT code. That relaxed the cell's atoms again at its volume, to 0.003 eV/Å, and found its force constants by perturbation theory, at 500 eV and the k-point (¼, ¼, ¼). They were interpolated to 4×4×4 wavevectors. The long-ranged forces of the Born charges are left out in this cell, where the filled and empty levels at that k-point, which may be a defect's, lie within 0.5 eV, and the levels there are smeared by 0.05 eV. A mode's diffusivity sums its couplings to the others by the heat flux, and we gave that sum's delta function a Gaussian's standard deviation of 1.9 meV, which is four spacings of the lower half of the modes. The modes have Bose–Einstein statistics, and the structure is frozen at every temperature. Anharmonicity, the long free paths of sound waves, any electrons' heat and a film's interfaces are left out.", "known_error": "It failed its check, and can read far too low. For 17 films of silicon nitride, silicon and carbon at room temperature, it gave a median 0.7 of the measured value, and 0.4 to 1.0 for eight in ten. It told them apart no better than one constant does. Hydrogenated silicon came out at a third of the measured value, and a bulk diamond-like carbon at under a tenth. Three carbon films read 0.8 to 1.5 at room temperature, and 0.4 to 0.9 at 100 K.", "cautions": ["Some of these results are doubtful; see the notes after them."], "at_300_k_w_per_m_k": 0.989, "along_x_y_and_z_at_300_k_w_per_m_k": [0.89, 1.21, 0.872], "by_temperature_w_per_m_k": {"100 K": 0.397, "150 K": 0.622, "200 K": 0.787, "250 K": 0.905, "300 K": 0.989, "400 K": 1.1, "500 K": 1.16, "600 K": 1.19}, "notes_on_the_results": {"cautions": ["In this cell, halving or doubling the Gaussian changes the value at 100 K by 15%."]}}, "run_times": ["r²SCAN+rVV10 relaxation, perturbation theory and Allen–Feldman sums in our DFT code (107 atoms): 525 s on 16 vCPUs (AMD EPYC)."]}